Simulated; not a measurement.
{"formula": "Ca2YPaN4", "space_group": "P2/m", "property": "refractive index and optical absorption", "method": {"name": "r²SCAN by independent particles, moved to HSE06's gap, without excitons, local fields, phonons or spin–orbit coupling", "program": "dft", "known_error": "In our tests on 54 crystals with direct gaps over 1.2 eV, it missed the refractive index measured below the gap by 3% on average, while Abbe numbers were about a quarter too high, and absorption near the edge was often only half the measured."}, "notes": ["If p, d or f levels of Pa form a band edge, spin–orbit coupling mixes them, which can shrink the spread between polarisations. r²SCAN misplaces the f levels of Pa, so the transitions from or to them are unreliable.", "The onsets share the error of HSE06's gap. In our three tests on gaps that end in an empty f level, HSE06 without spin–orbit coupling lay 0 to 1.1 eV above the measured optical gap.", "The remaining notes are on the crystal's structure and ground state.", "Few compounds of Pa have been made, so a missing competing phase is likelier than usual.", "The gap in r²SCAN is typically 20 to 30% too narrow, by our tests.", "With spin–orbit coupling a gap in r²SCAN is usually too narrow, so it needn't be nearer the real one than the gap without."], "caution": "Some of these results are doubtful; see the notes after them.", "structure": {"cell": {"a": 6.028, "b": 3.54, "c": 6.029, "beta": 109.02}, "sites": [["Ca", "1a", 0, 0, 0], ["Ca", "1e", 0.5, 0.5, 0], ["Y", "1f", 0, 0.5, 0.5], ["Pa", "1g", 0.5, 0, 0.5], ["N", "2m", 0.2573, 0, 0.7187], ["N", "2n", 0.2694, 0.5, 0.2797]], "relaxed_in": "r²SCAN", "starting_structure": "a calculated one from the Alexandria database"}, "values": {"refractive_index_at_long_wavelengths": 2.53, "electronic_permittivity": 6.41, "refractive_index_at_589_nm": 2.76, "refractive_index_at_589_nm_by_polarisation": {"nearly perpendicular to the ab plane": 2.63, "at 5° from a": 2.8, "along b": 2.83}, "birefringence_at_long_wavelengths": 0.153, "birefringence_at_589_nm": 0.193, "abbe_number": null, "onset_of_direct_absorption_at_1_per_μm_eV": 2.39, "onset_above_band_gap_eV": 0.21, "onset_of_direct_absorption_at_10_per_μm_eV": 2.96, "direct_absorption_at_589_nm_per_μm": 0, "efficiency_of_an_ideal_solar_cell_0.5_μm_thick_by_direct_absorption_percent": 13.2}, "ground_state": {"method": "r²SCAN", "program": "dft", "energy_above_hull_meV_per_atom": 11, "magnetic_order": "none"}, "notes_on_the_results": {"notes": ["Every transition is moved up by 0.63 eV, which makes the least direct gap 2.35 eV, as in HSE06. The band gap in HSE06 is 2.18 eV, and without phonons nothing is absorbed between the two.", "The transition across r²SCAN's least direct gap, at Γ, is allowed: its Kane energy 2|p|²/m is 1.10 eV, as a mean over polarisations. That is summed over the 2 transitions within about 0.03 eV of the lowest.", "Some polarisation reaches 1 per μm at 2.37 eV, and at 2.76 eV all of them do, a spread of 0.39 eV. The first polarisation lies along b and the last at 21° from c, 90° apart.", "Up to 9 eV, the mean ε₂, smoothed by 0.1 eV, has peaks of 5.7 at 4.3 eV and 6.0 at 6.1 eV.", "The mean index rises by 0.2882 from 656 to 486 nm, for an Abbe number of 6.1, which doesn't count, since the crystal absorbs at or near those wavelengths.", "Sunlight (AM1.5G) offers 10.9 mA/cm² above the band gap of 2.18 eV, of which a film 500 nm thick on a mirror, with no reflection at its front, absorbs 7.6 by direct transitions. With only the radiative loss of a perfect absorber with that gap, a film's efficiency would be 13.2%.", "Spin–orbit coupling, which is left out, narrows the least direct gap by 0.13 eV, and may move the onsets by as much."]}, "run_times": {"this_property": ["HSE06 single point with band energies (8 atoms, 80 k-points, bands at 5 k-points): 67 s on 16 vCPUs (Intel Xeon).", "r²SCAN single point with independent-particle optics (8 atoms, 128 k-points, 85 bands, k·p interpolation between the k-points): 32 s on 4 vCPUs (AMD EPYC).", "r²SCAN single point with independent-particle optics (8 atoms, 128 k-points, 1 k-point for the optics, 40 empty bands): 26 s on 4 vCPUs (Intel Xeon).", "Together these used 22 vCPU-minutes."]}}